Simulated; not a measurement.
{"formula": "HfRhAl", "space_group": "Pnma", "property": "orbital make-up of the electronic states", "method": {"name": "r²SCAN, with Löwdin's projections of the states", "program": "our DFT code", "known_error": "In our tests on 61 crystals, our DFT code and VASP agreed within 0.05 eV on a centre and 1 point on a share nine times in ten, but another choice of orbitals often changes a share by 10 to 60% of itself, and typically moves a centre by 0.1 eV, or by 0.3 for an early metal's d and 0.7 for a metal's p."}, "notes": ["Our DFT code projects the states on free atoms' orbitals, made orthogonal by Löwdin's method, and our own script averages over energy, so counts and shares are approximate.", "A shell's centre is the mean energy of the middle 80% of its filled states, over all its element's atoms, and its marks are the means around their 10% and 90% points. Its count includes its share of the bonds, so a formally empty shell has one too.", "Energies are from the Fermi level, and states are counted down to −12 eV, or −17 for Hf 5d and Al 3p. A shell may have gaps between its marks, so its centre is a mean and needn't be a level. Weight in a distant band can pull a mark far out, and the centre too.", "Densities of states are of both spins, and are converged to about 5%, except beside narrow peaks and in dips. Those at the Fermi level are averaged over about 0.1 eV, so beside a steep edge they take in its tail.", "The rest of the states lies in shells that aren't named, such as most elements' outer s, or in no orbital, as between the atoms. Most metals' empty p shells aren't projected on, so their neighbours' counts and shares take in part of that weight.", "These states are calculated without spin–orbit coupling, which would split Hf 5d."], "values": {"filled_shells": {"Hf 5d": {"electrons_per_atom": 2.9, "centre_eV": -2.8, "lower_mark_eV": -5.6, "upper_mark_eV": -0.6}, "Rh 4d": {"electrons_per_atom": 8.4, "centre_eV": -3.35, "lower_mark_eV": -4.8, "upper_mark_eV": -1.9}, "Al 3p": {"electrons_per_atom": 2.3, "centre_eV": -3.42, "lower_mark_eV": -6.4, "upper_mark_eV": -0.7}}, "states_at_the_fermi_level_per_eV_per_atom": 0.47, "mean_states_per_eV_per_atom_in_ranges_from_the_fermi_level": {"−1.5 to 0 eV": 0.51, "−0.3 to 0 eV": 0.4, "0 to 0.3 eV": 0.52, "0 to 1.5 eV": 0.61}, "shares_at_the_fermi_level_percent": {"Hf 5d": 47, "Al 3p": 21, "Rh 4d": 19, "the rest": 12}, "states_at_the_fermi_level_per_eV_per_atom_of_its_element": {"Hf 5d": 0.67, "Rh 4d": 0.27, "Al 3p": 0.3}}, "structure": {"cell": {"a": 6.316, "b": 4.285, "c": 7.465}, "sites": [["Hf", "4c", 0.0254, 0.25, 0.1807], ["Rh", "4c", 0.2473, 0.25, 0.8887], ["Al", "4c", 0.1432, 0.25, 0.5621]], "relaxed_in": "r²SCAN", "starting_structure": "a calculated one from the Open Quantum Materials Database"}, "ground_state": {"method": "r²SCAN", "program": "our DFT code", "energy_above_hull_meV_per_atom": 0, "magnetic_order": "none"}, "notes_on_the_results": {"notes": ["Within 1.5 eV of the Fermi level the density of states, per eV and atom and averaged over about 0.1 eV, is highest (1.01) at the upper end of that range. Within 1.5 eV of the Fermi level it is lowest (0.33) at −0.35 eV."]}, "run_times": {"this_property": ["Our DFT code, r²SCAN single point with density of states (12 atoms, 240 k-points, 1,485-point k-mesh for the density of states): 49 s on 16 vCPUs (Intel Xeon)."]}}